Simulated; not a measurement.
{"title": "First ligand exchange, on α-cristobalite SiO₂(101) with 2.4 OSiMe₃ and 2.4 OH per nm²: SiMe₃(NMe₂) binds at O–H and loses NMe₂ as HNMe₂", "sort": "first ligand exchange", "process": "Steps of this sort occur in an inhibitor's adsorption for area-selective deposition. These molecules and this surface are one of many combinations that were calculated for comparison, and need not be a working process.", "equation": "O–H* + SiMe₃(NMe₂) → O–SiMe₃* + HNMe₂", "notation": "A star marks what is bound to the surface. Me is methyl and NMe₂ is dimethylamido.", "surface": "α-cristobalite SiO₂(101) with 2.4 OSiMe₃ and 2.4 OH per nm²", "molecules": ["SiMe₃(NMe₂), (dimethylamino)trimethylsilane (DMATMS)", "HNMe₂, dimethylamine"], "series": [{"series": "on several surfaces: SiMe₃(NMe₂) binds at X–H and loses NMe₂ as HNMe₂", "what_changes": "the surface", "here": "α-cristobalite SiO₂(101) with 2.4 OSiMe₃ and 2.4 OH per nm²"}], "method": {"slab": "The slab was cut from the bulk crystal, with two sheets of tetrahedra. Its lowest layers are held at the bulk's places, and their cut bonds are capped with H. Its top was annealed with the learned potential PET-MAD-S 1.6, and r²SCAN+rVV10 then chose among several forms. SiMe₃ took the place of H in half of the silanols. The cell has r²SCAN+rVV10's own lattice constants. The groups are crowded, and this is one of several ways to place them. For this record DFT relaxed all but the 40 held atoms of the slab's 160 (Si₃₆C₁₂H₄₈O₆₄), in a periodic cell of 12.86 by 12.86 Å at 99° (1.63 nm²) that is 27.5 Å high.", "dft": "Plane-wave PAW DFT in our DFT code, with a cutoff of 540 eV (around which the plane waves fade out), the Γ point alone, Gaussian smearing of 0.01 eV and a dipole correction. Each gas is one molecule in a box, at the same cutoff. Structures were converged on r²SCAN+rVV10's own forces, to 0.03 eV/Å unless a doubt says otherwise, by our optimiser, in which a learned potential only chooses the next point. Each energy is then a single point with a search for lower electronic states, magnetic ones included. The values in HSE06-D3(BJ), rev-vdW-DF2, RPBE and ωB97M-V are such single points on r²SCAN+rVV10's structures, and not those methods' own minima or saddles. RPBE has no dispersion term, so can put a state that dispersion binds, as it does a large adsorbed molecule, far too high.", "search": "Paths were searched with the potential PET-MAD (PET-MAD-S 1.6, learned from r²SCAN without spin), with D3(BJ) added. From 1 choice of reacting atoms it relaxed 201 poses with the bonds half made, tried to climb from 13 of them to saddles, and drove the bonds from 20 other starts, and found 31 paths, repeats included. A second learned potential made 123 further searches for saddles and relaxed 200 poses of the adsorbed gas. The path that is given began as the second potential's proposal. 6 of the lowest paths were then tried in DFT. The record gives one that runs downhill from the gas if there is one, and otherwise the lowest, preferring those without side reactions. Each saddle has a negative curvature in DFT, and was followed down on both sides. A lower path, or another reaction altogether, may exist. Any barrier between the gas and the path's start wasn't searched for in DFT.", "clusters": "A value “on a cluster” is the slab's in ωB97M-V, plus the named method's less ωB97M-V's on C5H19NOSi2, which is cut from each structure around the reacting atoms, with H on its 3 cut bonds. A gas is its own cluster. Those runs are our DFT code's, all-electron and scalar-relativistic, with the functionals in x2c-TZVPPall with added diffuse functions, and with no counterpoise correction. CCSD(T) is on restricted Hartree–Fock orbitals, with a frozen core and frozen natural orbitals, in x2c-TZVPPall, and MP2 adds the step to x2c-QZVPPall with diffuse functions, without extrapolating. Whatever the cluster leaves out, such as most of a molecule's binding by dispersion, stays the hybrid's. As a test of the cut, the change from r²SCAN+rVV10 to ωB97M-V in the barrier differs by 0.07 eV between cluster and slab, or 11% of that value.", "zero_point_terms": "They are harmonic, from the vibrations of 10 atoms at and around the reacting bonds, with all the others held. Each is for r²SCAN+rVV10's own states, and needn't suit a method whose value is between others. None is given for a value whose free molecule isn't wholly among those atoms.", "warnings": "The optimiser's points go through the program's interface for dynamics, which can warn of a trajectory's energy whenever the search jumps to an unrelated structure. A real change of electronic state at a given structure shows against its single point, and is then listed as a doubt."}, "known_errors": ["This sort of step missed our check against measurements. Against 4 measured apparent activation energies, of silanes with silica's OH and of water with Al–CH₃, with zero-point terms added, r²SCAN+rVV10 was off by 0.27 eV on average (31% of their mean size), and too low in 2. On the same structures the error was 0.26 eV (30%) in HSE06-D3(BJ), 0.28 eV (33%) in rev-vdW-DF2, 0.48 eV (56%) in RPBE. Of 5 differences over 0.3 eV between those cases, r²SCAN+rVV10 had the right sign in 3, and was off by 0.45 eV (55%) on average. One reference was measured in supercritical CO₂, and one is our slope through two measured rates. No barrier of a metal precursor, or on a nitride, was checked. As a rough test of energies, one molecule's ligand exchanges in r²SCAN+rVV10 released this share of a whole cycle's measured heat, which includes the film's condensation: 72% for Al₂O₃.", "In 97 random steps of this kind, searched with one potential, a second search with twice the tries found a path more than 0.1 eV lower, or one with no barrier, in 16, where barriers averaged 0.9 eV. Three slower ones hadn't ended, and neither search can find a mechanism that wasn't among its routes.", "On our structures, mostly of non-metals, VASP's single points repeated 133 of r²SCAN+rVV10's barriers to 0.008 eV on average (1% of their mean size), and 159 reaction energies to 0.012 eV (1%). A finer k-mesh moved such values by under 0.01 eV on average (under 1%), and by 0.17 eV at most.", "Energies are electronic ones, extrapolated to no smearing, with no zero-point, thermal or entropy terms and no spin–orbit coupling. They hold for this slab and coverage, and the slab's size wasn't varied for this case."], "reacting_bonds": {"site_and_mechanism": "at an OH bonded to one Si, with that group's own hydrogen", "bonds_to_form": ["H104–N175", "Si161–O100"], "bonds_to_break": ["O100–H104"], "bonds_free_to_break_or_stay": ["Si161–N175"]}, "outcome": "One saddle was found on the path.", "values": [{"quantity": "barrier", "definition": "The energy of the saddle less that of the adsorbed complex. The path itself starts 0.15 eV above the latter, and no barrier between those two was calculated.", "eV": {"r²SCAN+rVV10": 0.63, "CCSD(T) on a cluster": 0.58, "HSE06-D3(BJ)": 0.66, "rev-vdW-DF2": 0.6, "RPBE": 1.09, "ωB97M-V": 0.54}, "agreement": "The slab's 4 methods with dispersion span 0.12 eV, or 19% of r²SCAN+rVV10's value.", "zero_point_term_to_add_eV": {"r²SCAN+rVV10": 0.03}}, {"quantity": "saddle's energy from the gas", "definition": "The energy of the saddle less that of the reactants apart. It's negative where the saddle lies below the gas's level.", "eV": {"r²SCAN+rVV10": 0.04, "CCSD(T) on a cluster": -0.11, "HSE06-D3(BJ)": 0.09, "rev-vdW-DF2": 0.14, "RPBE": 2.49, "ωB97M-V": -0.14}, "agreement": "The slab's 4 methods with dispersion disagree on the sign, and span 0.28 eV. RPBE, without dispersion, has the same sign as r²SCAN+rVV10. CCSD(T) on a cluster has the opposite sign to r²SCAN+rVV10."}, {"quantity": "reverse barrier", "definition": "The energy of the saddle less that of the path's end.", "eV": {"r²SCAN+rVV10": 1.12, "CCSD(T) on a cluster": 1.1, "HSE06-D3(BJ)": 1.24, "rev-vdW-DF2": 1.08, "RPBE": 1.83, "ωB97M-V": 1.06}, "agreement": "The slab's 4 methods with dispersion span 0.18 eV, or 16% of r²SCAN+rVV10's value.", "zero_point_term_to_add_eV": {"r²SCAN+rVV10": -0.02}}, {"quantity": "largest rise", "definition": "Each method's own largest rise from one state to a later one, between the reactants and the products, among the states that it calculated. In r²SCAN+rVV10 it's from the adsorbed complex to the saddle.", "eV": {"r²SCAN+rVV10": 0.63, "CCSD(T) on a cluster": 0.58, "HSE06-D3(BJ)": 0.66, "rev-vdW-DF2": 0.6, "RPBE": 2.49, "ωB97M-V": 0.54}, "agreement": "The slab's 4 methods with dispersion span 0.12 eV, or 19% of r²SCAN+rVV10's value.", "zero_point_term_to_add_eV": {"r²SCAN+rVV10": 0.03}}, {"quantity": "adsorption energy", "definition": "The energy of the adsorbed complex less that of the reactants apart. It's negative where the gas binds, before it reacts. Places near the reacting sites were searched, and DFT also began from the lowest pose of a separate search over the whole face.", "eV": {"r²SCAN+rVV10": -0.59, "CCSD(T) on a cluster": -0.69, "HSE06-D3(BJ)": -0.58, "rev-vdW-DF2": -0.46, "RPBE": 1.4, "ωB97M-V": -0.68}, "agreement": "The slab's 4 methods with dispersion agree on the sign, and span 0.22 eV, or 37% of r²SCAN+rVV10's value. RPBE, without dispersion, has the opposite sign to r²SCAN+rVV10."}, {"quantity": "reaction energy", "definition": "The energy of the products apart less that of the reactants apart. It's negative where the step releases energy. The surface after was relaxed from this path's end, and may not be in its lowest form.", "eV": {"r²SCAN+rVV10": -0.8, "CCSD(T) on a cluster": -0.91, "HSE06-D3(BJ)": -0.87, "rev-vdW-DF2": -0.68, "RPBE": 0.48, "ωB97M-V": -0.9}, "agreement": "The slab's 4 methods with dispersion agree on the sign, and span 0.22 eV, or 27% of r²SCAN+rVV10's value. RPBE, without dispersion, has the opposite sign to r²SCAN+rVV10."}, {"quantity": "reaction energy before anything leaves", "definition": "The energy of the path's end less that of the reactants apart.", "eV": {"r²SCAN+rVV10": -1.08, "CCSD(T) on a cluster": -1.21, "HSE06-D3(BJ)": -1.15, "rev-vdW-DF2": -0.94, "RPBE": 0.65, "ωB97M-V": -1.2}, "agreement": "The slab's 4 methods with dispersion agree on the sign, and span 0.26 eV, or 24% of r²SCAN+rVV10's value. RPBE, without dispersion, has the opposite sign to r²SCAN+rVV10."}, {"quantity": "desorption energy of what leaves", "definition": "The energy of the products apart less that of the path's end. It includes the surface's relaxation afterwards, and no barrier to it was searched for.", "eV": {"r²SCAN+rVV10": 0.28, "CCSD(T) on a cluster": 0.3, "HSE06-D3(BJ)": 0.29, "rev-vdW-DF2": 0.26, "RPBE": -0.17, "ωB97M-V": 0.3}, "agreement": "The slab's 4 methods with dispersion agree on the sign, and span 0.04 eV, or 14% of r²SCAN+rVV10's value. RPBE, without dispersion, has the opposite sign to r²SCAN+rVV10."}], "notes": ["Where two minima follow each other on the path, the saddle between them wasn't located. They can differ in conformation or in bonding.", "A separate search over sites and conformers found no product of this equation alone that lies more than 0.05 eV below this path's.", "No rate is given, since the barrier or the vibrations that were calculated don't support one."], "states": {"about": "All of these are r²SCAN+rVV10's, unless a key names another method. An atom's number is its place in the cell, and a bonded neighbour is any atom within about 1.3 times the sum of the covalent radii, which at a saddle can be a mere contact. Energies count from the surface before the step, with any arriving gas far away. An imaginary wavenumber is from DFT's curvature along a direction that the optimiser's model gave, so its size is a lower limit. Stiff vibrations are the harmonic ones above 1300 cm⁻¹, of the atoms around the reacting bonds alone. A slab's gap and edges are those of the whole thin slab at its k-points, surface states and underside included, so they aren't the material's own. Where a molecule has no bound empty level, its LUMO is a state of its box. The dipole is the whole cell's, and is positive where its positive end is on top.", "in_order": [{"state": "the surface before the step", "is": "a minimum", "lengths_Å": {"O100–H104": 0.96}, "stiff_vibrations_per_cm": [3831], "bonded_neighbours_Å": {"O100": "H104 0.96, Si76 1.62", "H104": "O100 0.96"}, "bader_charges_e": {"O100": -1.45, "H104": 0.62}, "gap_eV": {"r²SCAN+rVV10": 5.93, "HSE06-D3(BJ)": 6.74}, "band_edges_from_the_vacuum_eV": {"r²SCAN+rVV10": {"highest_filled": -6.86, "lowest_empty": -0.93}, "HSE06-D3(BJ)": {"highest_filled": -7.51, "lowest_empty": -0.78}}, "dipole_e_Å": 0.44}, {"state": "the arriving gas", "is": "a molecule of SiC₅H₁₅N", "lengths_Å": {"Si161–N175": 1.73}, "bonded_neighbours_Å": {"Si161": "N175 1.73, C166 1.87, C162 1.87, C170 1.88", "N175": "C176 1.45, C174 1.45, Si161 1.73"}, "bader_charges_e": {"Si161": 3.02, "N175": -1.51}, "homo_lumo_gap_eV": {"r²SCAN+rVV10": 4.76, "HSE06-D3(BJ)": 5.13}}, {"state": "the adsorbed complex", "is": "a minimum off the path, the lowest that was found with the gas whole, which may lie at another site", "energy_eV": -0.59, "lengths_Å": {"Si161–N175": 1.77, "N175–H104": 1.75, "C176–H104": 2.31}, "stiff_vibrations_per_cm": [3026], "bonded_neighbours_Å": {"H104": "O100 1.00", "Si161": "N175 1.77, C162 1.86, C170 1.87, C166 1.88", "N175": "C174 1.47, C176 1.47, Si161 1.77", "C176": "H180 1.09, H182 1.09, H181 1.10, N175 1.47"}, "bader_charges_e": {"H104": 0.63, "Si161": 3.0, "N175": -1.47, "C176": 0.34, "sum over the atoms from the gas": 0.06}, "gap_eV": {"r²SCAN+rVV10": 4.97, "HSE06-D3(BJ)": 5.66}, "dipole_e_Å": 0.64}, {"state": "the path's start", "is": "a minimum", "energy_eV": -0.44, "lengths_Å": {"H104–N175": 1.77, "Si161–O100": 3.46, "O100–H104": 1.0, "Si161–N175": 1.76}, "stiff_vibrations_per_cm": [3056], "bonded_neighbours_Å": {"O100": "H104 1.00, Si76 1.60", "H104": "O100 1.00", "Si161": "N175 1.76, C162 1.86, C166 1.87, C170 1.88", "N175": "C176 1.46, C174 1.46, Si161 1.76"}, "bader_charges_e": {"O100": -1.52, "H104": 0.64, "Si161": 3.0, "N175": -1.5, "sum over the atoms from the gas": 0.06}, "gap_eV": {"r²SCAN+rVV10": 4.82, "HSE06-D3(BJ)": 5.51}, "dipole_e_Å": 0.62}, {"state": "the saddle", "is": "a saddle", "energy_eV": 0.04, "lengths_Å": {"H104–N175": 1.04, "Si161–O100": 2.45, "O100–H104": 1.81, "Si161–N175": 1.89}, "angles_deg": {"O100–H104–N175": 119, "Si161–N175–H104": 100, "H104–O100–Si161": 64, "N175–Si161–O100": 68}, "imaginary_wavenumber_per_cm": 96, "stiff_vibrations_per_cm": [1444, 3199], "bonded_neighbours_Å": {"O100": "Si76 1.57", "H104": "N175 1.04", "Si161": "C162 1.86, C166 1.87, C170 1.90, N175 1.89", "N175": "H104 1.04, C176 1.48, C174 1.48, Si161 1.89"}, "bader_charges_e": {"O100": -1.6, "H104": 0.49, "Si161": 2.96, "N175": -1.34}, "gap_eV": {"r²SCAN+rVV10": 5.2, "HSE06-D3(BJ)": 5.85}, "dipole_e_Å": 0.92}, {"state": "intermediate 1", "is": "a minimum", "energy_eV": -0.18, "lengths_Å": {"H104–N175": 1.02, "Si161–O100": 1.82, "O100–H104": 2.19, "Si161–N175": 2.06}}, {"state": "the path's end", "is": "a minimum", "energy_eV": -1.08, "lengths_Å": {"H104–N175": 1.01, "Si161–O100": 1.66, "O100–H104": 5.53, "Si161–N175": 5.28}, "stiff_vibrations_per_cm": [1475, 3521], "bonded_neighbours_Å": {"O100": "Si76 1.60, Si161 1.66", "H104": "N175 1.01", "Si161": "O100 1.66, C170 1.86, C162 1.86, C166 1.87", "N175": "H104 1.01, C176 1.45, C174 1.45"}, "bader_charges_e": {"O100": -1.69, "H104": 0.35, "Si161": 3.05, "N175": -1.04}, "gap_eV": {"r²SCAN+rVV10": 4.27, "HSE06-D3(BJ)": 5.19}, "dipole_e_Å": 0.36}, {"state": "the surface after the step", "is": "a minimum", "lengths_Å": {"Si161–O100": 1.66}, "bonded_neighbours_Å": {"O100": "Si76 1.60, Si161 1.66", "Si161": "O100 1.66, C170 1.86, C162 1.86, C166 1.87"}, "bader_charges_e": {"O100": -1.69, "Si161": 3.05}, "gap_eV": {"r²SCAN+rVV10": 5.97, "HSE06-D3(BJ)": 6.76}, "band_edges_from_the_vacuum_eV": {"r²SCAN+rVV10": {"highest_filled": -6.8, "lowest_empty": -0.83}, "HSE06-D3(BJ)": {"highest_filled": -7.44, "lowest_empty": -0.69}}, "dipole_e_Å": 0.46}, {"state": "the leaving gas", "is": "a molecule of C₂H₇N", "lengths_Å": {"H104–N175": 1.01}, "stiff_vibrations_per_cm": [1476, 3514], "bonded_neighbours_Å": {"H104": "N175 1.01", "N175": "H104 1.01, C176 1.45, C174 1.45"}, "bader_charges_e": {"H104": 0.34, "N175": -1.03}, "homo_lumo_gap_eV": {"r²SCAN+rVV10": 5.16, "HSE06-D3(BJ)": 5.61}}]}, "structures": {"about": "Positions in Å of the reacting groups and the atoms that hold them, with the vacuum along +z. The slab is periodic in its plane, so two bonded atoms may be printed a cell apart. The minima and saddles are r²SCAN+rVV10's.", "the path's start": "Si76 12.63 0.88 12.37; O100 12.74 1.64 13.77; H104 12.26 1.56 14.64; Si161 11.99 -0.12 16.65; C162 11.38 -1.28 15.33; H163 11.41 -0.80 14.35; H164 12.04 -2.15 15.26; H165 10.37 -1.64 15.48; C166 13.86 -0.09 16.63; H167 14.26 0.57 17.40; H168 14.24 0.24 15.67; H169 14.24 -1.09 16.83; C170 11.46 -0.57 18.40; H171 11.60 0.29 19.05; H172 12.07 -1.38 18.80; H173 10.41 -0.87 18.47; C174 10.07 1.63 15.62; N175 11.40 1.47 16.19; C176 11.63 2.56 17.14; H177 9.84 0.81 14.93; H178 10.01 2.57 15.06; H179 9.30 1.65 16.39; H180 12.57 2.42 17.68; H181 10.82 2.61 17.88; H182 11.68 3.51 16.61", "the saddle": "Si76 12.60 0.85 12.49; O100 12.50 1.37 13.96; H104 12.08 2.46 15.34; Si161 12.08 0.29 16.12; C162 11.05 -0.85 15.08; H163 10.32 -0.35 14.45; H164 11.72 -1.39 14.40; H165 10.52 -1.58 15.69; C166 13.93 0.04 16.09; H167 14.40 0.31 17.04; H168 14.42 0.56 15.27; H169 14.09 -1.04 15.96; C170 11.64 -0.12 17.92; H171 12.25 0.42 18.64; H172 11.83 -1.18 18.08; H173 10.59 0.05 18.17; C174 10.10 2.21 15.67; N175 11.51 2.09 16.12; C176 11.68 2.83 17.38; H177 10.03 1.81 14.66; H178 9.81 3.27 15.65; H179 9.46 1.66 16.35; H180 12.69 2.69 17.78; H181 10.96 2.47 18.11; H182 11.52 3.89 17.19", "the path's end": "Si76 12.62 0.82 12.31; O100 12.52 1.39 13.80; H104 10.12 4.15 17.95; Si161 12.15 0.75 15.29; C162 10.98 -0.68 15.10; H163 10.02 -0.40 14.65; H164 11.42 -1.46 14.48; H165 10.77 -1.12 16.08; C166 13.74 0.06 16.01; H167 13.70 -0.03 17.10; H168 14.61 0.66 15.75; H169 13.90 -0.95 15.60; C170 11.34 2.13 16.24; H171 11.91 3.05 16.17; H172 11.20 1.89 17.30; H173 10.36 2.32 15.80; C174 8.43 3.17 18.49; N175 9.68 3.82 18.81; C176 9.52 4.93 19.73; H177 8.60 2.40 17.74; H178 7.65 3.85 18.12; H179 8.04 2.68 19.39; H180 10.47 5.44 19.87; H181 9.20 4.54 20.70; H182 8.77 5.67 19.41"}, "run_times": ["search for the step's paths with the learned potential PET-MAD and D3(BJ) (182 atoms): 5,661 s on 16 vCPUs (Intel Xeon).", "first guesses at the step's saddles with the learned potential PET-MAD and D3(BJ) (182 atoms): 917 s on 16 vCPUs (AMD EPYC).", "searches for saddles and their ends with a learned potential, and not DFT, 3 runs (182 atoms): 5 to 429 s each on one shared H100.", "turning groups about their bonds, with no energies: 5 s on 4 vCPUs (AMD EPYC).", "relaxations with a learned potential, and not DFT, 2 runs (172 to 182 atoms): 25 to 34 s each on one shared H100.", "checks of the proposed structures with the learned potential PET-MAD and D3(BJ), 2 runs (182 atoms): 120 to 431 s each on 8 vCPUs (AMD EPYC).", "r²SCAN+rVV10 relaxation in our DFT code, with the learned potential PET-MAD choosing the steps, 12 runs (160 to 182 atoms): 67 to 138 s each on 16 vCPUs (AMD EPYC, AMD EPYC 9755, Intel Xeon).", "r²SCAN+rVV10 single point in our DFT code, with a search for lower electronic states, 16 runs (160 to 182 atoms): 54 to 141 s each on 16 vCPUs (AMD EPYC, AMD EPYC 9755, Intel Xeon).", "r²SCAN+rVV10 relaxation of a molecule in our DFT code, with the learned potential PET-MAD choosing the steps, 3 runs (10 to 22 atoms): 19 to 37 s each on 8 vCPUs (AMD EPYC).", "r²SCAN+rVV10 single point of a molecule in our DFT code, with a search for lower electronic states, 3 runs (10 to 22 atoms): 19 to 52 s each on 8 vCPUs (AMD EPYC).", "r²SCAN+rVV10 search for saddles and their ends in our DFT code, with the learned potential PET-MAD choosing the steps, 2 runs (182 atoms): 635 to 1,190 s each on 16 vCPUs (AMD EPYC, Intel Xeon).", "search for the lowest product with the learned potential PET-MAD and D3(BJ) (182 atoms): 905 s on 16 vCPUs (AMD EPYC).", "rev-vdW-DF2 single point of a molecule in our DFT code, with a search for lower electronic states, 2 runs (10 to 22 atoms): 23 to 30 s each on 8 vCPUs (AMD EPYC).", "RPBE single point of a molecule in our DFT code, with a search for lower electronic states, 2 runs (10 to 22 atoms): 15 to 18 s each on 8 vCPUs (AMD EPYC).", "HSE06-D3(BJ) single point of a molecule in our DFT code, with a search for lower electronic states (22 atoms): 15 s on one H200.", "ωB97M-V single point of a molecule in our DFT code, with a search for lower electronic states (22 atoms): 19 s on one H200.", "HSE06-D3(BJ) single point of a molecule in our DFT code, with a search for lower electronic states (10 atoms): 32 s on 8 vCPUs (Intel Xeon).", "ωB97M-V single point of a molecule in our DFT code, with a search for lower electronic states (10 atoms): 97 s on 8 vCPUs (Intel Xeon).", "rev-vdW-DF2 single point in our DFT code, with a search for lower electronic states (160 atoms): 68 s on 16 vCPUs (AMD EPYC).", "RPBE single point in our DFT code, with a search for lower electronic states (160 atoms): 40 s on 16 vCPUs (AMD EPYC).", "HSE06-D3(BJ) single point in our DFT code, with a search for lower electronic states (160 atoms): 18 s on one H200.", "ωB97M-V single point in our DFT code, with a search for lower electronic states (160 atoms): 26 s on one H200.", "rev-vdW-DF2 single points on 5 structures in our DFT code, with a search for lower electronic states (182 atoms): 454 s on 16 vCPUs (Intel Xeon 6975P-C).", "RPBE single points on 5 structures in our DFT code, with a search for lower electronic states (182 atoms): 377 s on 16 vCPUs (AMD EPYC 9755).", "HSE06-D3(BJ) single points on 5 structures in our DFT code, with a search for lower electronic states (182 atoms): 2,408 s on 16 vCPUs (AMD EPYC 9755).", "ωB97M-V single points on 5 structures in our DFT code, with a search for lower electronic states (182 atoms): 6,746 s on 16 vCPUs (AMD EPYC 9755).", "r²SCAN+rVV10 force constants by finite differences in our DFT code, 6 runs (160 to 182 atoms): 176 to 1,519 s each on 16 vCPUs (AMD EPYC, AMD EPYC 9755).", "r²SCAN+rVV10 force constants by finite differences in our DFT code, 2 runs (10 to 22 atoms): 106 to 278 s each on 8 vCPUs (AMD EPYC).", "search for paths from the adsorbed complex with the learned potential PET-MAD and D3(BJ) (182 atoms): 1,353 s on 8 vCPUs (AMD EPYC 9755).", "single points of a molecule or a capped cluster in HSE06-D3(BJ), ωB97M-V, r²SCAN+rVV10, in a triple-zeta basis, in our DFT code, 8 runs (6 to 28 atoms): 6 to 39 s each on 8 vCPUs (AMD EPYC, AMD EPYC 9755, Intel Xeon).", "CCSD(T) of a molecule or a capped cluster in a triple-zeta basis, with MP2 in a quadruple-zeta one, in our DFT code, 2 runs (6 to 10 atoms): 13 to 17 s each on 8 vCPUs (AMD EPYC).", "CCSD(T) of a molecule or a capped cluster in a triple-zeta basis, with MP2 in a quadruple-zeta one, in our DFT code, 6 runs (18 to 28 atoms): 54 to 438 s each on 16 vCPUs (AMD EPYC, AMD EPYC 9755)."]}